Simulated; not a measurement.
{"formula": "ZnGa2O4", "space_group": "Imma", "property": "dielectric response", "method": {"name": "r²SCAN perturbation theory, at 0 K", "program": "dft", "known_error": "In our tests against measurements, in r²SCAN, electronic permittivities of main-group and closed-shell compounds were typically 4% too high (65 crystals), and static ones under 20 were 4% off (85, mostly measured at room temperature)."}, "notes": ["The indices and the reflectance, at normal incidence, hold well below the gap and above the vibrations, and the polarisability is by Clausius and Mossotti's relation. A single permittivity is a mean over directions, and the single index and the reflectance follow from the mean electronic permittivity. The principal indices are listed lowest first, and the birefringence is their spread.", "Tensors have x along a and y in the plane of a and b, and a Born tensor is that of the atom at its site's listed position, with a row for each direction of the field. An element's sites are numbered in the structure's order.", "The listed frequencies are harmonic, at Γ and transverse, with each degenerate set given once. Stability away from Γ wasn't calculated.", "The remaining notes are on the crystal's structure and ground state.", "The gap of an oxide of Zn, Cd, In or tetravalent Sn in r²SCAN is often half the real one."], "values": {"static_permittivity": 11.4, "electronic_permittivity": 4.01, "ionic_permittivity": 7.38, "refractive_index": 2.0, "principal_refractive_indices": [1.995, 2.001, 2.007], "birefringence": 0.012, "reflectance_below_the_gap": 0.111, "electronic_polarisability_Å3_per_formula_unit": 8.58, "static_permittivity_tensor": [[11.9, 0, 0], [0, 11.4, 0], [0, 0, 10.8]], "electronic_permittivity_tensor": [[3.98, 0, 0], [0, 4.03, 0], [0, 0, 4.01]], "born_charges_e": [{"site": "Zn", "mean": 2.29, "tensor": [[2.26, 0, 0.13], [0, 2.35, 0], [0.14, 0, 2.25]]}, {"site": "Ga1", "mean": 3.24, "tensor": [[3.06, 0, 0], [0, 3.38, -0.08], [0, -0.08, 3.27]]}, {"site": "Ga2", "mean": 3.02, "tensor": [[3.15, 0, 0], [0, 2.88, 0], [0, 0, 3.04]]}, {"site": "O1", "mean": -2.1, "tensor": [[-1.77, 0, 0], [0, -2.31, 0.37], [0, 0.35, -2.23]]}, {"site": "O2", "mean": -2.17, "tensor": [[-2.47, 0, 0.39], [0, -2.0, 0], [0.39, 0, -2.05]]}], "infrared_active_frequencies_cm-1": [103, 136, 172, 177, 182, 184, 309, 324, 334, 335, 339, 380, 381, 397, 447, 533, 534, 567, 598, 701], "permittivity_that_each_adds": [0.0, 0.01, 0.15, 0.07, 0.0, 0.07, 1.08, 0.53, 0.08, 1.58, 0.83, 1.05, 0.86, 0.0, 0.04, 0.0, 0.39, 0.35, 0.25, 0.01], "other_optical_frequencies_cm-1": [121, 195, 201, 206, 207, 295, 308, 329, 331, 331, 399, 454, 484, 488, 517, 570, 596, 623, 722], "highest_polar_longitudinal_frequency_cm-1": 722}, "measured": ["Measured on Zn(GaO2)2 (Fd-3m): electronic permittivity 3.78 (single crystal, infrared ellipsometry).", "Measured on Zn(GaO2)2 (Fd-3m): highest zone-centre phonon 706 cm⁻¹ (powder, Raman).", "Measured on Zn(GaO2)2 (Fd-3m): highest zone-centre phonon 714 cm⁻¹ (Raman).", "Measured on ZnGa2O4 (spinel, Fd-3m): refractive index 1.936 (single crystal, at 800 nm, ellipsometry).", "Measured on ZnGa2O4 (spinel, Fd-3m): refractive index 1.948 (single crystal, at 600 nm, ellipsometry).", "Measured on Zn(GaO2)2 (Fd-3m): refractive index 1.91 (spectroscopic ellipsometry).", "Measured on Zn(GaO2)2 (Fd-3m): static permittivity 11.3 (single crystal, capacitance)."], "structure": {"cell": {"a": 5.811, "b": 5.934, "c": 8.328}, "sites": [["Zn", "4c", 0.25, 0.25, 0.25], ["Ga", "4a", 0, 0, 0], ["Ga", "4e", 0, 0.25, 0.6347], ["O", "8h", 0, 0.005, 0.2354], ["O", "8i", 0.2352, 0.25, 0.9979]], "relaxed_in": "r²SCAN", "starting_structure": "a guess, made by putting other elements into another crystal's structure, and relaxing or resizing it with learned potentials"}, "ground_state": {"method": "r²SCAN", "program": "dft", "energy_above_hull_meV_per_atom": 57, "magnetic_order": "none"}, "notes_on_the_results": {"notes": ["Of the 7.38 that the ions add to the mean permittivity, 1.58 comes from the vibration at 335 cm⁻¹ (kinetic energy 56% O and 35% Ga), 1.08 from that at 309 cm⁻¹ (38% Zn, 31% Ga and 30% O) and 1.05 from that at 380 cm⁻¹ (52% O and 44% Ga). The lowest vibration that adds 0.1 or more is at 172 cm⁻¹ (55% Zn, 35% Ga and 10% O), and adds 0.15. The polar vibrations' mean frequency, weighted by what each adds and taken over inverse squares, is 338 cm⁻¹.", "The lowest optical vibration's kinetic energy is 78% Zn and 18% Ga, and the highest one's 100% O.", "The structure's symmetry forbids piezoelectricity.", "The remaining notes are on the crystal's structure and ground state.", "The crystal lies 57 meV per atom above another structure of this formula, one from the Materials Project in space group Fd-3m."]}, "run_times": {"this_property": ["r²SCAN DFPT Γ-point phonons, permittivity and Born charges with their ground state (14 atoms, 5×5×5 k-mesh, further k-points of its own for the field's response): 43 s on 16 vCPUs (AMD EPYC)."]}}